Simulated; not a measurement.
{"formula": "ErS", "space_group": "Fm-3m", "property": "Bader charges", "method": {"name": "r²SCAN, with Bader's analysis of the density", "program": "our DFT code", "known_error": "In our tests on ten compounds of lanthanides with 4f in the core, our DFT code's charge on the lanthanide was 0.03 to 0.08 e higher than VASP's, and no other element's differed by more."}, "notes": ["A Bader charge is not an oxidation state: in a salt it's usually smaller, and in an alloy it also counts how the atoms share the space.", "Our own script averages the atoms' charges, and gives any maximum of the density on a bond between two like atoms of a non-metal or metalloid to those atoms.", "Electrons between the atoms, as in an electride, count as an atom's unless the density has a maximum there.", "The remaining notes are on the crystal's structure and ground state.", "Er is calculated as trivalent, with its 4f electrons held in the core, so their moment and levels are left out. Its PAW file is pslibrary's, regenerated with an added f projector that was set by agreement with VASP."], "values": {"mean_charges_e": {"Er": 1.67, "S": -1.67}, "mean_basin_volumes_Å3": {"Er": 15.3, "S": 25.0}}, "structure": {"cell": {"a": 5.44}, "sites": [["Er", "4a", 0, 0, 0], ["S", "4b", 0.5, 0.5, 0.5]], "relaxed_in": "r²SCAN", "starting_structure": "a measured one from the Crystallography Open Database"}, "ground_state": {"method": "r²SCAN", "program": "our DFT code", "energy_above_hull_meV_per_atom": 0, "magnetic_order_without_4f_moments": "none"}, "run_times": {"this_property": ["Our DFT code, r²SCAN single point with Bader charges (2 atoms, 17×17×17 k-mesh): 5 s on 4 vCPUs (AMD EPYC)."]}}